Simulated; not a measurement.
{"formula": "Ce2Re3Si5", "space_group": "P4/mnc", "property": "magnetic moments under pressure", "method": {"name": "r²SCAN, from cells of slightly less and more volume with the shape and atoms relaxed, at 0 K", "program": "dft", "known_error": "In our tests of r²SCAN on three strongly magnetic metals, the net moment's fall with pressure was within 12% of the measured one in two of them, but three times too small in YFe₂, and in 29 crystals whose d ln m/d ln V was 1 or more, another meta-GGA found no magnetic order in half, and typically differed by a factor of two in the rest."}, "notes": ["The values leave out spin–orbit coupling.", "The remaining notes are on the crystal's structure and ground state.", "r²SCAN leaves the 4f electron of trivalent Ce at the Fermi level, which can make an insulator a metal. A partly filled 4f shell has several states in r²SCAN, and a calculation can end in one that is up to 0.1 eV per atom above the lowest."], "caution": "Some of these results are doubtful; see the notes after them.", "structure": {"cell": {"a": 10.997, "c": 5.611}, "sites": [["Ce", "8h", 0.0752, 0.2371, 0], ["Re", "4d", 0, 0.5, 0.25], ["Re", "8h", 0.3554, 0.6246, 0], ["Si", "4e", 0, 0, 0.2553], ["Si", "8g", 0.1726, 0.6726, 0.25], ["Si", "8h", 0.1841, 0.4768, 0]], "relaxed_in": "r²SCAN", "starting_structure": "a calculated one from the Materials Project"}, "values": {"log_moment_slope_with_log_volume": 9.44, "hydrostatic_bulk_modulus_GPa": 152}, "ground_state": {"method": "r²SCAN", "program": "dft", "energy_above_hull_meV_per_atom": 0, "magnetic_order": "antiferromagnetic"}, "notes_on_the_results": {"notes": ["With 2% less and more volume (steps of 0.02 in ln V), and the shape and atoms relaxed, in the same magnetic order, the pressure changes by +3.19 and −2.91 GPa, which is a bulk modulus of 152 GPa. Each 1% of volume changes a by 0.25% and c by 0.50%.", "The integral of the spin density's size, which is 0.14 μB per atom, changes by −23.23% when squeezed and by +14.54% when stretched, so d ln m/d ln V is 9.44.", "Its elastic constants didn't settle whether the structure is mechanically stable, and these results are for it with its symmetry kept.", "The remaining notes are on the crystal's structure and ground state.", "DFT often gives a metal weak moments that the real one lacks, so this one's may not be real.", "Spin–orbit coupling takes the ground state's largest spin moment from 0.46 to 0.28 μB."]}, "run_times": {"this_property": ["r²SCAN relaxation in a fixed cell, 9 runs (40 atoms, 160 k-points, spin-polarised): from 9.6 min (3 steps) to 29 min (5 steps) on 16 vCPUs, summing to 3.1 h."]}}